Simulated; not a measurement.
{"formula": "CuAgZn", "space_group": "P4/nmm", "property": "orbital make-up of the electronic states", "method": {"name": "r²SCAN, with Löwdin's projections of the states", "program": "our DFT code", "known_error": "In our tests on 61 crystals, our DFT code and VASP agreed within 0.05 eV on a centre and 1 point on a share nine times in ten, but another choice of orbitals often changes a share by 10 to 60% of itself, and typically moves a centre by 0.1 eV, or by 0.3 for an early metal's d and 0.7 for a metal's p."}, "notes": ["Our DFT code projects the states on free atoms' orbitals, made orthogonal by Löwdin's method, and our own script averages over energy, so counts and shares are approximate.", "A shell's centre is the mean energy of the middle 80% of its filled states, over all its element's atoms, and its marks are the means around their 10% and 90% points. Its count includes its share of the bonds, so a formally empty shell has one too.", "In our tests against measurement (in arXiv:1505.05245 and arXiv:2007.11150), r²SCAN put the d states of Zn and Cd 1.6 to 3.2 eV too high.", "Energies are from the Fermi level, and states are counted down to −12 eV, or −17 for Zn 3d. A shell may have gaps between its marks, so its centre is a mean and needn't be a level. Weight in a distant band can pull a mark far out, and the centre too.", "Densities of states are of both spins, and are converged to about 5%, except beside narrow peaks and in dips. Those at the Fermi level are averaged over about 0.1 eV, so beside a steep edge they take in its tail."], "caution": "Some of these results are doubtful; see the notes after them.", "structure": {"origin_choice": 2, "cell": {"a": 2.972, "c": 9.569}, "sites": [["Cu", "2c", 0.25, 0.25, 0.0702], ["Ag", "2c", 0.25, 0.25, 0.3948], ["Zn", "2c", 0.25, 0.25, 0.7873]], "relaxed_in": "r²SCAN", "starting_structure": "a calculated one from the Alexandria database"}, "values": {"filled_shells": {"Cu 3d": {"electrons_per_atom": 9.8, "centre_eV": -3.25, "lower_mark_eV": -4.5, "upper_mark_eV": -2.2}, "Ag 4d": {"electrons_per_atom": 9.9, "centre_eV": -5.07, "lower_mark_eV": -6.4, "upper_mark_eV": -3.9}, "Zn 3d": {"electrons_per_atom": 10.0, "centre_eV": -7.74, "lower_mark_eV": -8.0, "upper_mark_eV": -7.0}}, "states_at_the_fermi_level_per_eV_per_atom": 0.24, "mean_states_per_eV_per_atom_in_ranges_from_the_fermi_level": {"−1.5 to 0 eV": 0.3, "−0.3 to 0 eV": 0.26, "0 to 0.3 eV": 0.25, "0 to 1.5 eV": 0.23}, "shares_at_the_fermi_level_percent": {"Cu 3d": 11, "Ag 4d": 5, "Zn 3d": 1, "the rest": 84}, "states_at_the_fermi_level_per_eV_per_atom_of_its_element": {"Cu 3d": 0.077, "Ag 4d": 0.036, "Zn 3d": 0.006}}, "ground_state": {"method": "r²SCAN", "program": "our DFT code", "energy_above_hull_meV_per_atom": 24, "magnetic_order": "none"}, "notes_on_the_results": {"notes": ["Within 1.5 eV of the Fermi level the density of states, per eV and atom and averaged over about 0.1 eV, is highest (0.34) at −1.30 eV. Within 1.5 eV of the Fermi level it is lowest (0.19) at the upper end of that range.", "The rest of the states lies in shells that aren't named, such as most elements' outer s, or in no orbital, as between the atoms. At the Fermi level it is so large that the named shells are a poor description. Most metals' empty p shells aren't projected on, so their neighbours' counts and shares take in part of that weight."]}, "run_times": {"this_property": ["Our DFT code, r²SCAN single point with density of states (6 atoms, 576 k-points, 3,388-point k-mesh for the density of states): 31 s on 4 vCPUs (AMD EPYC)."]}}